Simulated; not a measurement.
{"formula": "PdAuTe4", "space_group": "C2/m", "property": "plasma frequency and Fermi velocity", "method": {"name": "r²SCAN+rVV10", "program": "The DFT code and BoltzTraP2 26.3.1", "known_error": "In our tests on 28 metals, its plasma frequencies missed the measured ones by 13% in the median and were mostly too high, most of all in the magnets Fe and FeSn, at 1.7 and 2.6 times the measured."}, "notes": ["BoltzTraP2 interpolated the bands from 2886 irreducible k-points. The sums over the Fermi surface are at 300 K, without spin–orbit coupling. The plasma frequency is Drude's, unscreened. All electrons are taken to have one mean free path λ, which isn't calculated. Correlations that make electrons heavier are left out."], "values": {"plasma_frequency_eV": 5.23, "rms_fermi_velocity_1e5_m_per_s": 7.92, "resistivity_times_mean_free_path_1e-16_ohm_m2": 15.5, "lowest_plasma_frequency_eV": 3.6, "highest_plasma_frequency_eV": 5.97, "resistivity_times_mean_free_path_along_best_axis_1e-16_ohm_m2": 12.5, "resistivity_times_mean_free_path_along_worst_axis_1e-16_ohm_m2": 26.9}, "structure": {"cell": {"a": 12.571, "b": 4.11, "c": 7.154, "beta": 124.5}, "sites": [["Pd", "2a", 0, 0, 0], ["Au", "2d", 0, 0.5, 0.5], ["Te", "4i", 0.1463, 0, 0.4569], ["Te", "4i", 0.3697, 0, 0.0403]], "relaxed_in": "r²SCAN+rVV10", "starting_structure": "a calculated one from the Alexandria database"}, "ground_state": {"method": "r²SCAN+rVV10", "program": "dft", "energy_above_hull_meV_per_atom": 6, "magnetic_order": "none"}, "notes_on_the_results": {"notes": ["The plasma frequency is 5.97 eV along a, 5.77 along b and 3.60 normal to the ab plane, with a root mean square of 5.23. On their own k-mesh, these sums have 0.42 states per eV and atom at the Fermi level.", "The resistivity times λ is 12.5 × 10⁻¹⁶ Ω m² along a, 13.2 along b and 26.9 normal to the ab plane, with a harmonic mean of 15.5."]}, "run_times": {"this_property": ["r²SCAN+rVV10 single point with band energies, 8 runs (6 atoms, 288 k-points): from 8 s (bands at 152 k-points) to 28 s (bands at 1,443 k-points) on 16 vCPUs (AMD EPYC), summing to 2.3 min.", "BoltzTraP2, band interpolation and Boltzmann transport, 4 runs (6 atoms): from 6 s (4 bands, 152 irreducible k-points) to 55 s (5 bands, 2,886 irreducible k-points) on 4 vCPUs (AMD EPYC), summing to 82 s.", "Together these used 42 vCPU-minutes."]}}